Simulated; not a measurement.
{"material": "amorphous Sb₂₃Se₅₁S₂₆", "nominal_atomic_percent": {"S": 26.0, "Sb": 23.0, "Se": 51.0}, "how_its_cells_were_made": "A learned potential (a NEP) cooled 6 melts of about 100 atoms (starting temperature 1200 K) at 0.7 K/ps, under 0.3 GPa, and another, PET-MAD, annealed them. VASP, in r²SCAN+rVV10 without spin, then relaxed each glass's atoms and volume at 0 K. The melts were cooled under a load, which was chosen to bring six trial glasses near their measured densities. So fast a quench leaves more disorder than a real glass has, and the composition may really crystallise or unmix.", "cells": 6, "density": {"method": "The volume that VASP's r²SCAN+rVV10 gave after the learned potential's quench.", "known_error": "It was about 4% under the measured density in 32 chalcogenide glasses and films.", "g_per_cm3": 4.29}, "thermal_conductivity": {"method": "Calculated by the harmonic theory of Allen and Feldman, in r²SCAN+rVV10 without spin, by our plane-wave PAW DFT code. That relaxed each cell's atoms again at its volume, to 0.003 eV/Å, and found its force constants by perturbation theory, at 300 eV and Γ. They were interpolated to 4×4×4 wavevectors, with the long-ranged forces of the Born charges. Those forces are left out in cells 3, 4, 5 and 6, where the filled and empty levels at that k-point, which may be a defect's, lie within 0.5 eV, and the levels there are smeared by 0.05 eV. A mode's diffusivity sums its couplings to the others by the heat flux, and we gave that sum's delta function a Gaussian's standard deviation of 0.35 to 0.4 meV, which is four spacings of the lower half of the modes. The modes have Bose–Einstein statistics, and the structure is frozen at every temperature. Anharmonicity, the long free paths of sound waves, any electrons' heat and a film's interfaces are left out.", "known_error": "It usually reads low, and it failed its check on changes. For about 35 chalcogenide glasses and films at room temperature, it gave a median of about 0.75 of the measured value, and 0.6 to 1.15 for eight in ten. Most bulk selenides read about 0.7, as did Ge₂Sb₂Te₅, the best-measured film, while one laboratory's films and two Te-rich glasses mostly read high. It followed the changes among bulk Ge–Ga–Se glasses, but among like tellurides it did worse than assuming none. Other temperatures are unchecked, and many such glasses soften or crystallise below 600 K.", "numerical_tests": "In tests on about ten chalcogenide cells, another k-point moved the value at 300 K by up to 4%, and the recommended 500 eV by about 1% at most. Leaving out the Born charges' forces lowered it by 2 to 6%. VASP's force constants, with our own sum, gave 7% more in one cell. Twice the atoms moved GeSe₂'s by −1 ± 3%.", "cautions": ["Some of these results are doubtful; see the notes after them."], "at_300_k_w_per_m_k": 0.142, "its_standard_error_over_the_cells": 0.003, "by_cell_at_300_k_w_per_m_k": {"1": 0.136, "2": 0.13, "3": 0.154, "4": 0.143, "5": 0.146, "6": 0.143}, "thermal_diffusivity_at_300_k_mm2_per_s": 0.108, "by_temperature_w_per_m_k": {"100 K": 0.131, "150 K": 0.137, "200 K": 0.14, "250 K": 0.141, "300 K": 0.142, "400 K": 0.143, "500 K": 0.143, "600 K": 0.143}, "notes_on_the_results": {"cautions": ["In cells 1, 4 and 5, some interpolated modes away from Γ are imaginary, and are left out."]}}, "minimum_thermal_conductivity": {"method": "Cahill and Pohl's formula, for comparison, with the speeds of sound from Voigt's averages of VASP's r²SCAN+rVV10 elastic constants. For those a learned potential proposed how the ions follow a strain.", "known_error": "It reads high. For about 35 chalcogenides, the value at 300 K was a median 1.3 times the measured one, and 1.1 to 2.1 for eight in ten. Such cells' Young's moduli average about 14% under the measured ones, so the speeds are probably a little low.", "longitudinal_and_transverse_speeds_km_per_s": [2.18, 1.14], "at_300_k_w_per_m_k": 0.25, "at_high_temperature_w_per_m_k": 0.26}, "thermodynamics": {"method": "Our harmonic sums over the same r²SCAN+rVV10 modes of our DFT code, at constant volume.", "known_error": "They weren't checked against measurements. They leave out anharmonicity, expansion, the glass transition and the configurational entropy.", "heat_capacity_j_per_g_k": {"100 K": 0.226, "150 K": 0.267, "200 K": 0.288, "250 K": 0.3, "300 K": 0.307, "400 K": 0.315, "500 K": 0.318, "600 K": 0.321}, "vibrational_entropy_at_300_k_j_per_k_and_mole_of_atoms": 41.9, "zero_point_energy_mev_per_atom": 27.1}, "vibrations": {"method": "Our sums over the same harmonic r²SCAN+rVV10 modes and Allen–Feldman diffusivities of our DFT code, with the cells pooled. A participation ratio is 1 where all atoms share a mode's energy equally.", "known_error": "They weren't checked against measurements. In four cells of various glasses, VASP's wavenumbers agreed within about 5 cm⁻¹ (root mean square). So small a cell describes the lowest band poorly, and overstates a localised mode's participation ratio.", "columns": ["per cent of the modes", "their mean diffusivity in mm²/s", "per cent of the conductivity at 300 K", "their mean participation ratio at Γ", "per cent of the infrared intensity at Γ, by the Born charges of cells 1 and 2"], "by_wavenumber_per_cm": {"0 to 50": [18.1, 0.284, 50.7, 0.43, 2.3], "50 to 100": [25.6, 0.136, 34.1, 0.4, 9.0], "100 to 150": [16.3, 0.063, 9.8, 0.25, 12.4], "150 to 200": [10.5, 0.024, 2.3, 0.1, 21.6], "200 to 250": [10.7, 0.017, 1.6, 0.08, 11.2], "250 to 300": [8.7, 0.012, 0.9, 0.05, 22.4], "300 to 350": [6.3, 0.01, 0.5, 0.04, 15.9], "350 to 400": [2.7, 0.002, 0.1, 0.02, 4.3], "400 to 450": [0.4, 0.0, 0.0, 0.02, 0.0], "450 to 500": [0.4, 0.0, 0.0, 0.02, 0.2], "500 to 550": [0.2, 0.0, 0.0, 0.02, 0.7], "550 to 600": [0.1, 0.0, 0.0, 0.02, 0.0]}}, "run_times": ["r²SCAN+rVV10 relaxation, perturbation theory with a field and Allen–Feldman sums in our DFT code, 2 runs (96 to 104 atoms): 1,000 to 1,251 s each on 16 vCPUs (AMD EPYC).", "r²SCAN+rVV10 relaxation, perturbation theory and Allen–Feldman sums in our DFT code, 4 runs (96 to 104 atoms): 812 to 1,358 s each on 16 vCPUs (AMD EPYC)."]}